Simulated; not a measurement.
{"formula": "La2Au4Ga3Si", "space_group": "P-4m2", "property": "Mössbauer parameters", "of": {"nucleus": "197Au"}, "method": {"name": "r²SCAN", "program": "dft", "known_error": "Those of linear gold(I) were 11 to 38% too small, and those of square-planar gold(III) up to 1.9 mm/s off, most of all where the measured one is near zero."}, "notes": ["Spin–orbit coupling is left out, which can move the gradients at and beside Au. In our tests it moved some heavy elements' by next to nothing, and Bi's in Bi₂Se₃ by over half.", "The line was fitted to shifts from −1.47 to +2.45 mm/s, so one outside that range may be further off."], "caution": "Some of these results are doubtful; see the notes after them.", "values": {"sites": {"Au1": {"isomer_shift_mm_per_s": null, "quadrupole_splitting_mm_per_s": -0.93, "Vzz_1e21_V_per_m2": -8.78, "asymmetry": 0, "Vzz_axis": "along c"}, "Au2": {"isomer_shift_mm_per_s": null, "quadrupole_splitting_mm_per_s": -0.81, "Vzz_1e21_V_per_m2": -7.6, "asymmetry": 0, "Vzz_axis": "along c"}, "Au3": {"isomer_shift_mm_per_s": null, "quadrupole_splitting_mm_per_s": 0.27, "Vzz_1e21_V_per_m2": 2.48, "asymmetry": 0.5, "Vzz_axis": "along c (towards a neighbouring Ga)"}}}, "structure": {"cell": {"a": 4.469, "c": 10.3}, "sites": [["La", "2g", 0, 0.5, 0.2537], ["Au", "1a", 0, 0, 0], ["Au", "1b", 0.5, 0.5, 0], ["Au", "2g", 0, 0.5, 0.6211], ["Ga", "1c", 0.5, 0.5, 0.5], ["Ga", "2g", 0, 0.5, 0.8681], ["Si", "1d", 0, 0, 0.5]], "relaxed_in": "r²SCAN", "starting_structure": "a calculated one from the Alexandria database"}, "ground_state": {"method": "r²SCAN", "program": "dft", "energy_above_hull_meV_per_atom": 20, "magnetic_order": "none"}, "notes_on_the_results": {"notes": ["The parameters are for atoms at rest. Velocities are for the γ ray of 77.3 keV. The splitting has the sign of eQVzz, for the ground level's tabulated quadrupole moment Q of +547 mb (Stone, IAEA, INDC(NDS)-0833, 2021). A site's number counts its element's sites in the structure's order.", "At Au1 the isomer shift comes out as +3.27 mm/s.", "At Au2 the isomer shift comes out as +3.28 mm/s.", "At Au3 the isomer shift comes out as +4.34 mm/s.", "At Au3, a coarser mesh of k-points changes the quadrupole splitting by 0.02 mm/s.", "By Löwdin's projections in the DFT code, Au1's d orbitals hold 9.58 electrons, and dxy + dx²−y² − (dxz + dyz)/2 − dz² is +0.02, with z along the axis of Vzz; Au2's d orbitals hold 9.58 electrons, and dxy + dx²−y² − (dxz + dyz)/2 − dz² is +0.02, with z along the axis of Vzz; Au3's d orbitals hold 9.49 electrons, and dxy + dx²−y² − (dxz + dyz)/2 − dz² is −0.02, with z along the axis of Vzz. These counts move charge from anions to cations, so they compare only between sites with like neighbours, and to about 0.03 electron. A positive imbalance makes Vzz more positive, but uneven p orbitals, which aren't counted, often outweigh it.", "The isomer shift is against a source in Pt, from the density at the nucleus by a straight line that is fitted to the measured shifts of 12 sites. It misses those by nearly a fifth of their range, so the shift isn't given as a value."]}, "run_times": {"this_property": ["r²SCAN single point with electric field gradients (10 atoms, 1,960 k-points): 3.6 min on 4 vCPUs (Intel Xeon).", "r²SCAN single point with electric field gradients on a coarser k-mesh as a check (10 atoms, 968 k-points): 43 s on 4 vCPUs (Intel Xeon).", "r²SCAN single point (10 atoms, 432 k-points): 46 s on 4 vCPUs (AMD EPYC).", "Together these used 20 vCPU-minutes."]}}